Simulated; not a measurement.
{"formula": "ZnPo", "space_group": "F-43m", "property": "Seebeck coefficient against doping and temperature", "of": {"carriers": "electrons"}, "method": {"name": "Boltzmann equation at a constant relaxation time, on r²SCAN's bands with spin–orbit coupling and without rVV10", "program": "The DFT code and BoltzTraP2 26.3.1", "known_error": "In our tests on six undoped semimetals at 300 K, it had the wrong sign in four, and missed the measured coefficients by 9 to 177 μV/K. In later tests with the DFT code on ScAs and WSi₂, whose bands overlap by over 1 eV, it had the right signs, and missed their small coefficients by up to 7 μV/K. In our tests on 18 doped crystals with gaps under 1 eV in r²SCAN, it missed 76 measured coefficients by 24 μV/K in the median, and nine in ten by under 100."}, "notes": ["BoltzTraP2 interpolated the bands from 84 k-points that symmetry leaves distinct, and misses further points near the edges by about 1 meV.", "The undoped values hang on the gap, and the coefficient above all on the assumption that electrons and holes have the same relaxation time.", "Each mass is that of one parabolic band with as many electrons and the same conductivity or Seebeck coefficient. Those are of the electrons alone, and count the undoped crystal's own among them.", "While one sign of carrier conducts, the coefficient depends on how the relaxation time changes with energy, and not on its length. The second set of values has scattering in proportion to the density of states, which in doped crystals missed measurements by more, nearly always falling short, and sometimes had the wrong sign.", "Doping only moves the Fermi level in the static crystal's bands, which is crude at 10²¹ per cm³. Phonon drag and polarons are left out, and whether the crystal can be so doped or so heated isn't calculated.", "The remaining notes are on the crystal's structure and ground state.", "Nearly all the compounds of Po from which the hull is built are copies of like elements' compounds, so a missing competing phase is likelier than usual.", "Without spin–orbit coupling, the gap in r²SCAN+rVV10 of a compound of Pb, Bi or Po can be far wider than the real one, as it is in PbTe and Bi₂Te₃.", "With spin–orbit coupling a gap in r²SCAN+rVV10 is usually too narrow, so it needn't be nearer the real one than the gap without."], "caution": "Some of these results are doubtful; see the notes after them.", "values": {"net_doping_per_cm3": [1e+18, 1e+19, 1e+20, 1e+21], "seebeck_coefficient_microvolt_per_K": {"300 K": [-85, -49, null, null], "600 K": [-67, -87, null, null], "900 K": [-61, -96, null, null]}, "seebeck_coefficient_with_scattering_by_density_of_states_microvolt_per_K": {"300 K": [-68, -13, null, null], "600 K": [-70, -33, null, null], "900 K": [-65, -45, null, null]}, "conductivity_over_relaxation_time_1e18_per_ohm_m_s": {"300 K": [0.66, 2.8, null, null], "600 K": [1.5, 2.8, null, null], "900 K": [2.6, 3.4, null, null]}, "undoped_seebeck_coefficient_microvolt_per_K": {"300 K": -63, "600 K": -56, "900 K": -55}, "undoped_seebeck_coefficient_with_scattering_by_density_of_states_microvolt_per_K": {"300 K": -84, "600 K": -75, "900 K": -67}, "undoped_conductivity_over_relaxation_time_1e18_per_ohm_m_s": {"300 K": 0.54, "600 K": 1.4, "900 K": 2.6}, "undoped_carriers_of_each_sign_per_cm3": {"300 K": 1.2e+18, "600 K": 3.9e+18, "900 K": 8.3e+18}, "fermi_level_above_the_conduction_band_bottom_eV": {"300 K": [0.07, 0.22, null, null], "600 K": [0.11, 0.21, null, null], "900 K": [0.15, 0.21, null, null]}, "conductivity_mass_in_electron_masses": {"300 K": [0.074, 0.1, null, null], "600 K": [0.093, 0.11, null, null], "900 K": [0.11, 0.12, null, null]}, "seebeck_mass_in_electron_masses": {"300 K": [0.063, 0.076, null, null], "600 K": [0.073, 0.081, null, null], "900 K": [0.091, 0.099, null, null]}, "highest_power_factor_over_relaxation_time_1e10_W_per_m_K2_s": {"300 K": 0.76, "600 K": 4.1, "900 K": 17}, "doping_at_that_power_factor_per_cm3": {"300 K": 4e+18, "600 K": 6e+19, "900 K": 8e+19}, "seebeck_coefficient_at_that_power_factor_microvolt_per_K": {"300 K": -75, "600 K": -63, "900 K": -118}, "gap_of_these_bands_eV": 0.0}, "structure": {"cell": {"a": 6.288}, "sites": [["Zn", "4a", 0, 0, 0], ["Po", "4c", 0.25, 0.25, 0.25]], "relaxed_in": "r²SCAN+rVV10", "starting_structure": "a measured one from the Crystallography Open Database"}, "ground_state": {"method": "r²SCAN+rVV10", "program": "dft", "energy_above_hull_meV_per_atom": 0, "magnetic_order": "none"}, "notes_on_the_results": {"notes": ["The undoped crystal's own electrons and holes change the coefficient by 10 μV/K or more up to 10¹⁸ per cm³ at 300 K, up to 10¹⁸ at 600 K and up to 10¹⁹ at 900 K, and the second set's often at heavier doping and lower temperature too. Those values hang on the gap, and on giving electrons and holes the same relaxation time. r²SCAN can close a real gap. HSE06 gives these bands no gap.", "The bands have next to no gap or overlap, against a gap of 0.20 eV without spin–orbit coupling. A narrow gap or an overlap can change much with the method, and these results with it.", "Within 0.3 eV of their bottom, the conduction bands have minima at Γ (one valley).", "A null Seebeck coefficient at one doping is where the Fermi level would lie over 0.5 eV beyond the gap, which wasn't calculated.", "The highest power factor is sought among the dopings of 10¹⁷ to 10²¹ per cm³ that give the coefficient the carriers' own sign, and leave the Fermi level within 0.5 eV of the gap. At 600 and 900 K it is still rising at one of those limits. At 300 and 600 K its coefficient is under 100 μV/K in size, so the carriers' own conduction of heat would leave a poor thermoelectric."]}, "run_times": {"this_property": ["r²SCAN single point, 2 runs (2 atoms): 1 s (5×5×5 k-mesh) and 3 s (9×9×9 k-mesh) on 4 vCPUs (AMD EPYC).", "r²SCAN single point with band energies, 3 runs (2 atoms, 7×7×7 k-mesh): from 2 s to 3 s (both of those: bands at 2 k-points) on 4 vCPUs (AMD EPYC), summing to 8 s.", "r²SCAN+SOC single point with band energies, 4 runs (2 atoms, 7×7×7 k-mesh): from 9 s (bands at 7 k-points) to 26 s (bands at 54 k-points) on 4 vCPUs, summing to 62 s.", "BoltzTraP2, band interpolation and Boltzmann transport (2 atoms, 6 bands, 84 irreducible k-points): 16 s on 4 vCPUs (AMD EPYC).", "BoltzTraP2, band interpolation and search for valleys (2 atoms, 6 bands, 84 irreducible k-points): 19 s on 4 vCPUs (AMD EPYC).", "Together these used 7.3 vCPU-minutes."]}}